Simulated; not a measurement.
{"formula": "NdCuW2O8", "space_group": "P-1", "property": "Seebeck coefficient against doping and temperature", "of": {"carriers": "holes"}, "method": {"name": "Boltzmann equation at a constant relaxation time, on HSE06's bands without spin–orbit coupling, as our own script fitted them to its levels and r²SCAN's", "program": "Our DFT code and BoltzTraP2 26.3.1", "known_error": "In our only tests with gaps over 1 eV in r²SCAN, on three oxides and TiCoSb, whose gaps reach 2.2 eV, it fell short of all 14 measured coefficients, typically by a third. Those tests were with spin–orbit coupling."}, "notes": ["BoltzTraP2 interpolated the bands from 303 k-points that symmetry leaves distinct, and misses further points near the edges by about 1 meV.", "Each mass is that of one parabolic band with as many holes and the same conductivity or Seebeck coefficient.", "The values without an axis are for grains of all orientations side by side. In so low a symmetry the axes are the conductivity's principal ones, which are found anew at each doping and temperature.", "While one sign of carrier conducts, the coefficient depends on how the relaxation time changes with energy, and not on its length. The second set of values has scattering in proportion to the density of states, which in doped crystals missed measurements by more, nearly always falling short, and sometimes had the wrong sign.", "The highest power factor is sought among the dopings of 10¹⁷ to 10²¹ per cm³ that give the coefficient the carriers' own sign, and leave the Fermi level within 0.5 eV of the gap.", "Doping only moves the Fermi level in the static crystal's bands, which is crude at 10²¹ per cm³. Phonon drag and polarons are left out, and whether the crystal can be so doped or so heated isn't calculated.", "The remaining notes are on the crystal's structure and ground state.", "Nd is calculated as trivalent, with its 4f electrons held in the core, so their moment and levels are left out. Its PAW file is pslibrary's, regenerated with an added f projector that was set by agreement with VASP.", "r²SCAN binds monovalent Cu in oxides too weakly against divalent Cu and the metal, by about 0.1 eV for each Cu atom in our test against measurement. So it makes Cu₂O unstable against CuO and Cu, though the real one is stable.", "r²SCAN puts Cu's and Ag's filled d levels too high, so such a compound's gap is typically 0.8 to 1.5 eV too narrow, and can close.", "The ground state's values with spin–orbit coupling are our DFT code's without it, plus the changes that VASP finds in r²SCAN, since our DFT code can't add it with our PAW files that hold 4f electrons in the core."], "caution": "Some of these results are doubtful; see the notes after them.", "structure": {"cell": {"a": 4.984, "b": 6.048, "c": 6.256, "alpha": 109.22, "beta": 92.51, "gamma": 111.18}, "sites": [["Nd", "1a", 0, 0, 0], ["Cu", "1f", 0.5, 0, 0.5], ["W", "2i", 0.2435, 0.4772, 0.6652], ["O", "2i", 0.0266, 0.6879, 0.66], ["O", "2i", 0.0126, 0.2579, 0.7756], ["O", "2i", 0.4641, 0.2976, 0.5224], ["O", "2i", 0.5068, 0.2759, 0.0836]], "relaxed_in": "r²SCAN", "starting_structure": "a calculated one from the Materials Project"}, "values": {"net_doping_per_cm3": [1e+18, 1e+19, 1e+20, 1e+21], "seebeck_coefficient_microvolt_per_K": {"300 K": [656, 459, 265, 100], "600 K": [738, 540, 342, 151], "900 K": [769, 571, 372, 174]}, "seebeck_coefficient_with_scattering_by_density_of_states_microvolt_per_K": {"300 K": [587, 389, 200, 54], "600 K": [681, 483, 287, 104], "900 K": [727, 528, 331, 136]}, "seebeck_coefficient_by_axis_microvolt_per_K": {"best conducting": {"300 K": [660, 462, 270, 106], "600 K": [743, 545, 348, 155], "900 K": [773, 574, 376, 177]}, "second": {"300 K": [660, 462, 268, 95], "600 K": [734, 536, 338, 145], "900 K": [765, 566, 368, 169]}, "third": {"300 K": [625, 427, 232, 74], "600 K": [717, 519, 322, 142], "900 K": [761, 563, 365, 171]}}, "conductivity_over_relaxation_time_1e18_per_ohm_m_s": {"300 K": [0.0081, 0.081, 0.79, 6.5], "600 K": [0.006, 0.06, 0.59, 5.1], "900 K": [0.0044, 0.044, 0.44, 3.9]}, "conductivity_over_relaxation_time_by_axis_1e18_per_ohm_m_s": {"best conducting": {"300 K": [0.013, 0.13, 1.3, 11], "600 K": [0.01, 0.1, 1.0, 9.0], "900 K": [0.0078, 0.078, 0.77, 6.9]}, "second": {"300 K": [0.0083, 0.083, 0.82, 6.7], "600 K": [0.0061, 0.061, 0.6, 5.1], "900 K": [0.0044, 0.044, 0.44, 3.8]}, "third": {"300 K": [0.0027, 0.026, 0.25, 1.5], "600 K": [0.0015, 0.015, 0.15, 1.2], "900 K": [0.0011, 0.011, 0.1, 0.89]}}, "fermi_level_below_the_valence_band_top_eV": {"300 K": [-0.13, -0.07, -0.01, 0.08], "600 K": [-0.33, -0.21, -0.09, 0.05], "900 K": [-0.55, -0.37, -0.19, 0.0]}, "conductivity_mass_in_electron_masses": {"300 K": [3.5, 3.5, 3.6, 4.3], "600 K": [4.7, 4.7, 4.8, 5.6], "900 K": [6.4, 6.4, 6.4, 7.3]}, "seebeck_mass_in_electron_masses": {"300 K": [3.5, 3.5, 3.6, 3.6], "600 K": [3.3, 3.3, 3.3, 3.1], "900 K": [2.8, 2.8, 2.8, 2.5]}, "highest_power_factor_over_relaxation_time_1e10_W_per_m_K2_s": {"300 K": 7.5, "600 K": 12, "900 K": 12}, "doping_at_that_power_factor_per_cm3": {"300 K": 4e+20, "600 K": 7e+20, "900 K": 8e+20}, "seebeck_coefficient_at_that_power_factor_microvolt_per_K": {"300 K": 152, "600 K": 182, "900 K": 194}, "gap_of_these_bands_eV": 2.52}, "ground_state": {"method": "r²SCAN", "program": "our DFT code", "energy_above_hull_meV_per_atom": 35, "magnetic_order_without_4f_moments": "none"}, "notes_on_the_results": {"notes": ["The bands are r²SCAN's, corrected by a fit to HSE06's own levels at 74 k-points. Near the edges the fit misses a point that is left out of it by about 3 meV, on average.", "The bands have a gap of 2.52 eV, against a gap of 1.45 eV in r²SCAN. The 4f electrons of Nd are held in the core. That leaves out their moments, which would scatter the carriers, and their levels, which may lie in the gap and trap them.", "Within 0.3 eV of their top, the valence bands have maxima at the zone-boundary point k = (0.5, −0.5, 0) (one valley). Here k is in the reciprocal axes of the conventional cell. Valleys with a barrier of under 15 meV between them count as one.", "These bands leave out spin–orbit coupling, which our DFT code can't give with the PAW files that we made to hold 4f in the core. It would change the coefficient wherever it splits or moves a band's edge. In VASP's r²SCAN, the bands have a gap of 1.42 eV with it, and a gap of 1.46 eV without."]}, "run_times": {"this_property": ["Our DFT code, r²SCAN single point with band energies, 2 runs (12 atoms, 64 k-points): 12 s (bands at 162 k-points) and 13 s (bands at 122 k-points) on 16 vCPUs (Intel Xeon).", "Our DFT code, r²SCAN single point with band energies, 2 runs (12 atoms, 64 k-points): 21 s (bands at 26 k-points) and 24 s (bands at 59 k-points) on 4 vCPUs (Intel Xeon).", "Gaussian-process model of a hybrid's correction to the bands, 3 runs: 1 to 2 s each on 4 vCPUs (AMD EPYC), summing to 4 s.", "Our DFT code, HSE06 single point with band energies, 2 runs (12 atoms, 48 k-points, light settings): 3.4 min (bands at 20 k-points) and 5.4 min (bands at 28 k-points) on 16 vCPUs (Intel Xeon).", "BoltzTraP2, band interpolation and Boltzmann transport (12 atoms, 8 bands, 303 irreducible k-points): 6 s on 4 vCPUs (AMD EPYC).", "BoltzTraP2, band interpolation and search for valleys (12 atoms, 8 bands, 303 irreducible k-points): 2 s on 4 vCPUs (AMD EPYC).", "Together these used 2.5 vCPU-hours."]}}